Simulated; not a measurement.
{"formula": "K3PuSb2Te6", "space_group": "C2/m", "property": "band gap", "method": {"name": "HSE06, without phonons or spin–orbit coupling", "program": "dft", "known_error": "We have no test on such magnets, and in our tests on four magnetic dioxides of actinides HSE06 missed the measured gap by 0.3 eV on average."}, "notes": ["Whether the gap is direct is judged in the zone of the magnetic cell, which is twice as large as the crystal's primitive cell and folds its bands.", "Spin–orbit coupling, which is left out, splits the 5f bands of plutonium, and may change this gap markedly.", "HSE06 with spin–orbit coupling isn't set up here for magnets.", "The remaining notes are on the crystal's structure and ground state.", "A partly filled 5f shell has several states in r²SCAN, and a calculation can end in one that is up to 0.1 eV per atom above the lowest, with another gap and another ranking of the magnetic orders.", "Spin–orbit coupling, which is left out, splits the 5f bands of plutonium, and may change the band gap markedly.", "r²SCAN+rVV10 can choose the wrong magnetic order, or give one to a crystal that really has none."], "caution": "The crystal's structure or ground state is in some doubt; see the notes after the results.", "structure": {"cell": {"a": 7.808, "b": 13.526, "c": 8.52, "beta": 107.91}, "sites": [["K", "2a", 0, 0, 0], ["K", "4g", 0, 0.334, 0], ["Pu", "2d", 0, 0.5, 0.5], ["Sb", "4h", 0, 0.1672, 0.5], ["Te", "4i", 0.2305, 0, 0.7118], ["Te", "8j", 0.2399, 0.3303, 0.71]], "relaxed_in": "r²SCAN+rVV10", "starting_structure": "a calculated one from the Alexandria database"}, "values": {"band_gap_eV": 1.92, "gap_type": "indirect", "least_direct_gap_eV": 1.97, "band_gap_with_spin_orbit_eV": null}, "ground_state": {"method": "r²SCAN+rVV10", "program": "dft", "energy_above_hull_meV_per_atom": 4, "band_gap_eV": 0.97, "magnetic_order": "antiferromagnetic", "kind_of_order_is_decided_in_this_method": false}, "notes_on_the_results": {"notes": ["The remaining notes are on the crystal's structure and ground state.", "The ground state's moments on plutonium are the spins alone, without the orbital moments that spin–orbit coupling brings. The real moments on plutonium, and their order, may be quite different, or they may vanish.", "The magnetic order is undecided, since the lowest states are too close to rank with confidence.", "The gap depends on the order: in r²SCAN+rVV10 and on the same k-points, another state, with a net moment of 5.0 μB per formula unit, has a gap that is 0.07 eV narrower."]}, "run_times": {"this_property": ["HSE06 single point with band energies, 2 runs (24 atoms, 8 k-points, bands at 4 k-points, spin-polarised): 14 to 25 min each on 32 vCPUs (Intel Xeon).", "PBEsol+U single point, 2 runs (24 atoms, 4 k-points, spin-polarised): 30 to 82 s each on 4 vCPUs (Intel Xeon).", "PBEsol+U single point (24 atoms, 4 k-points, spin-polarised): 95 s on 16 vCPUs (Intel Xeon).", "PBEsol+U search for the lowest filling of the orbitals (24 atoms, 4 k-points, spin-polarised, light settings): 15 min on 4 vCPUs (Intel Xeon).", "Together these used 23 vCPU-hours."]}}